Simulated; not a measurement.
{"formula": "SnO", "space_group": "P4/nmm", "property": "relaxed structure and ground state", "method": {"name": "B3LYP", "program": "dft", "in_general": "The crystal is relaxed with density functional theory in a plane-wave PAW code, using B3LYP, a hybrid functional that was fitted to molecules, with a fifth of exact exchange, with spin. DFT starts from a learned potential's guess (PET-MAD or PET-OMat) where that lies near the starting structure, and from the starting structure too where the guess goes far. A few collinear magnetic orders are tried wherever a moment survives, and the relaxation keeps the starting symmetry unless such an order lowers it. All this is at 0 K, for perfectly ordered crystals, without zero-point energy, spin–orbit coupling, a Hubbard U or long-range dispersion forces. Here r²SCAN relaxes each crystal first and searches its magnetic orders. B3LYP then relaxes it again on a coarser k-mesh, and its energy is corrected to the usual mesh by the change that r²SCAN shows between the two. In HSE06, where we tested it, that leaves an error of about 2 meV per atom in an insulator, and up to 20 in a metal. Where both functionals give a crystal no moments and a gap of over 0.15 eV, and r²SCAN shows that the coarser mesh displaces its structure, that is corrected in the same way."}, "caution": "Some of these results are doubtful; see the notes after them.", "values": {"volume_Å3_per_atom": 24.89, "density_g_per_cm3": 4.49, "formation_energy_eV_per_atom": -1.292, "band_gap_eV": 3.56, "least_direct_gap_eV": 3.56, "magnetic_order": "none"}, "structure": {"origin_choice": 2, "cell": {"a": 3.844, "c": 6.735}, "sites": [["Sn", "2c", 0.25, 0.25, 0.1726], ["O", "2a", 0.75, 0.25, 0]], "relaxed_in": "B3LYP", "starting_structure": "a measured one from the Crystallography Open Database", "before_relaxation": {"space_group": "P4/nmm", "origin_choice": 2, "cell": {"a": 3.799, "c": 4.841}, "sites": [["Sn", "2c", 0.25, 0.25, 0.2369], ["O", "2a", 0.75, 0.25, 0]]}}, "measured": ["Measured at an unlisted temperature: a = 3.799 Å and c = 4.841 Å (Izumi, Journal of Solid State Chemistry, 1981; COD 1100021). The relaxed volume is 42.4% larger. In the measured cell, the relaxed fractional coordinates put every atom within 0.32 Å of its measured place."], "notes_on_the_results": {"notes": ["Relaxed SnO: space group P4/nmm, 4 atoms in the primitive cell, 24.89 Å³ per atom, 4.49 g/cm³", "Neighbours: Sn has 4 O at 2.25 Å [SnO₄, all to one side, with angles of 74 and 118°]. O has 4 Sn at 2.25 Å. The shortest Sn–Sn distance is 3.58 Å.", "The strongest bonds, judged by their lengths, form layers, and the shortest contact between those is Sn–Sn at 5.18 Å.", "Formation energy: −1.292 eV per atom, from grey Sn (space group Fd-3m) and O₂ molecules.", "Magnetism: no moments.", "r²SCAN had relaxed the crystal to 17.90 Å³ per atom.", "Band gap (B3LYP): 3.56 eV, direct, at Γ. On this structure r²SCAN's gap is 2.63 eV, and direct."], "on_the_method": {"caveats": ["Its layers, chains or molecules are all but unbound in this functional, so its volume probably depends on where the relaxation stopped."]}}, "run_times": {"this_calculation": ["r²SCAN single point, 5 runs (4 atoms): from 3 s (72 k-points) to 6 s (512 k-points) on 4 vCPUs (AMD EPYC), summing to 22 s.", "r²SCAN relaxation, 2 runs (4 atoms): 5 s (490 k-points, 2 steps) and 8 s (256 k-points, 7 steps) on 4 vCPUs (AMD EPYC).", "B3LYP relaxation, 2 runs (4 atoms): 11 s (72 k-points, 2 steps) and 36 s (108 k-points, 16 steps) on 16 vCPUs (AMD EPYC).", "r²SCAN single point with band energies, 2 runs (4 atoms, 100 k-points): 3 s (bands at 12 k-points) and 4 s (bands at 78 k-points) on 4 vCPUs (AMD EPYC).", "B3LYP single point with band energies (4 atoms, 108 k-points, bands at 1 k-point): 6 s on 16 vCPUs (AMD EPYC).", "Together these used 17 vCPU-minutes."]}}